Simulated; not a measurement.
{"material": "amorphous SiO₂/largely crystalline HfO₂ with an oxide layer of C, at 10.9×10¹⁴ cations/cm²", "family": "thinner and thicker dipole layers between amorphous silica and largely crystalline hafnia", "design": {"dopant": "C", "codopant": null, "share": 50, "cations": 12}, "added_cations_1e14_per_cm2": {"C": 10.88}, "method": "Learned potentials made this structure. NEP89 quenched the two films, and PET-MAD relaxed them, and then, with every mass set to 25 u, melted the middle of the stack at 5000 K, held it at 3200 K for 4.5 ps, cooled it to 1400 K in 9 ps and then to 100 K, and relaxed it. r²SCAN at 500 eV (PAW, Γ point, dipole correction) then relaxed it for up to 12 steps, towards 0.12 eV/Å. Atoms tagged 0 stayed where the potentials put them, and those tagged 2 moved as one body. The undoped stacks' and crystalline oxides' values were calculated beforehand in the DFT code, with the same PAW files. A threshold shift is the vacuum step of a blank, which is the same stack with a layer of HfO₂, less this stack's. In trials with C alone, at eight cations a cell, no chain of bonds joined the silica to the hafnia in 12 of 16 cells. The shift of such a cell is that of two separate faces with the oxide between them, and not of a bonded gate stack. About half of the carbon was free CO₂. The blank's layer has as many cations as this one. What HSE06 adds to the blank is taken from a blank with eight. No cell was tested for whether bonds still join the silica to the hafnia.", "check_against_measurements": "At this dose the method failed its check. With La, Al and Y, mean shifts from the blank were 0.37 V off, where predicting no shift gives 0.29, though the three came out in the measured order. From the stack with no layer, which wasn't the check's zero, they were 0.20 V off. The measured values were interpolated or scaled from other doses, and the other elements and quantities are unchecked at this one. No measured shift was compared for C.", "limits": "There is no silicon channel, gate metal or fixed charge, and the layer was put at the interface by hand. The potentials have no explicit long-range electrostatics. PET-MAD's energies favour large dipoles more than r²SCAN's do, so it probably exaggerates differences between layers. The slab's free faces can set its gap. The melt's height is fixed by an assumed volume for each oxide, which the added thickness mostly repeats.", "note": "This is one small glass. Its step scatters from glass to glass by 0.6 to 1.2 V, depending on the layer, so only the mean of many is a prediction. A state's shares are as the DFT code divides it among the atoms, and another division would give other shares.", "zero_of_the_shifts": "The blank only adds HfO₂ to HfO₂, which should shift nothing, yet its vacuum step lies 0.41 ± 0.05 V from that of the stack with no layer, for an unknown cause. So the zero of these shifts is unsure by about that much, and those from the blank were mostly more negative than the measured ones.", "r2SCAN": {"vacuum_step_hafnia_less_silica_eV": 1.787, "slab_gap_eV": 1.68, "highest_filled_state_shares": {"O": 0.94, "Si": 0.0, "Hf": 0.05, "C": 0.0}, "lowest_empty_state_shares": {"O": 0.85, "Si": 0.15, "Hf": 0.0, "C": 0.0}, "threshold_shift_V": -3.255, "largest_force_left_eV_per_angstrom": 1.582, "dopants": {"C": {"effective_coordination_number": 1.87, "oxygen_bond_angstrom": 1.164, "share_of_its_oxygens_on_Si": 0.09, "share_of_its_oxygens_on_Hf": 0.04}}, "Si_O_Si_bridges": 46, "oxygens_on_one_Si": 4, "O_O_bonds": 2}, "structure_from_the_learned_potentials": {"cell_angstrom": [10.5, 10.5, 32.0], "elements": "O O Si O O O O O O O Si O O O Si Si O O Si Si O O Si Si O O Si O Si Si O Si Si Si Si Si O Si Si O Si O Si O O O O O Si O O O O O O Si O O O O O O O Si O O Si O O O O O O Hf Hf Hf O O O Hf O O O O O Hf O O O Hf Hf Hf O O O Hf O O O O O Hf O O O O O O O Hf O O O O Hf O Hf O O Hf Hf O O O Hf O O O O O Hf O Hf Hf Hf Hf O Hf O O O Hf O Hf C C O O C O O O O O O O O C C O O O C O C C O O O O O O O O C O C C O C", "tags": "101000101101001011110110100000111000111111111010111100001000001000010111221122212111221111121222212112122121221211111212211122222221111211122221111111111111111111111111111111111111", "positions_angstrom": [[8.664, 8.387, 10.011], [10.096, 2.97, 5.976], [1.152, 8.571, 10.477], [10.276, 7.886, 8.099], [8.275, 9.634, 7.456], [0.673, 5.413, 7.218], [10.21, 3.926, 10.997], [6.567, 9.819, 5.311], [1.104, 7.03, 9.797], [0.007, 8.653, 11.65], [7.968, 6.648, 6.325], [6.442, 5.642, 12.48], [10.433, 0.871, 7.52], [6.603, 4.826, 8.317], [6.417, 7.167, 11.86], [10.237, 1.318, 5.966], [5.536, 3.262, 13.071], [0.57, 4.408, 13.379], [9.824, 4.72, 12.376], [3.707, 5.037, 10.683], [8.426, 7.992, 5.469], [3.754, 2.228, 11.189], [6.884, 4.021, 12.46], [3.906, 7.888, 7.875], [3.515, 6.571, 10.52], [9.047, 0.356, 5.341], [1.273, 0.52, 8.351], [5.052, 3.951, 6.495], [8.095, 9.594, 5.843], [8.754, 8.41, 8.408], [5.243, 4.606, 10.374], [3.912, 8.09, 10.815], [3.194, 2.579, 9.673], [2.573, 0.771, 5.812], [4.541, 2.48, 6.946], [5.128, 10.182, 5.976], [2.552, 8.811, 11.288], [1.824, 3.897, 14.239], [9.148, 7.778, 11.482], [4.478, 2.128, 21.371], [6.558, 5.365, 9.796], [5.071, 8.104, 11.979], [3.978, 3.119, 12.556], [2.756, 4.158, 9.715], [3.451, 4.634, 12.224], [2.347, 10.496, 7.247], [8.067, 4.994, 10.257], [4.578, 6.407, 7.726], [9.038, 3.732, 9.901], [6.979, 2.82, 11.243], [6.411, 6.906, 10.236], [4.198, 10.205, 14.568], [7.896, 7.128, 7.894], [5.435, 1.147, 6.658], [3.135, 2.264, 6.15], [9.962, 4.317, 6.938], [1.932, 1.808, 21.074], [4.354, 2.448, 8.553], [2.32, 7.533, 7.636], [6.473, 6.124, 5.968], [8.878, 5.3, 6.215], [1.109, 0.936, 5.131], [4.225, 8.616, 9.306], [0.96, 6.769, 8.111], [9.624, 3.639, 8.385], [4.681, 8.892, 6.861], [5.628, 5.337, 7.118], [1.887, 1.747, 9.213], [3.78, 10.468, 5.052], [9.642, 6.293, 11.996], [7.368, 5.288, 17.702], [0.989, 9.821, 9.429], [5.725, 5.655, 24.937], [6.98, 2.153, 26.519], [8.543, 3.923, 21.651], [5.93, 2.178, 22.791], [8.448, 5.657, 25.124], [5.726, 2.154, 24.937], [5.688, 0.404, 26.894], [3.301, 7.417, 21.647], [5.686, 7.41, 26.893], [1.84, 7.41, 23.082], [8.023, 7.698, 19.101], [7.383, 5.655, 21.257], [0.433, 3.906, 26.885], [9.564, 7.405, 25.412], [2.132, 9.118, 21.232], [9.826, 9.158, 21.308], [9.934, 1.365, 13.005], [3.358, 0.312, 21.633], [8.51, 0.42, 21.661], [6.982, 9.152, 26.519], [4.57, 0.367, 23.283], [3.2, 2.156, 25.133], [5.728, 9.15, 24.935], [9.563, 3.905, 25.411], [0.434, 0.405, 26.886], [9.815, 7.411, 23.259], [8.45, 9.154, 25.125], [4.576, 3.926, 23.245], [4.611, 5.711, 21.323], [4.312, 7.408, 25.423], [7.11, 7.402, 23.078], [8.13, 7.404, 26.942], [2.875, 3.906, 26.945], [4.569, 7.418, 23.278], [5.687, 3.908, 26.894], [1.858, 3.831, 22.879], [8.127, 3.905, 26.937], [1.725, 9.154, 26.519], [9.828, 3.908, 23.261], [0.433, 7.405, 26.886], [4.709, 3.958, 19.175], [9.84, 5.68, 21.333], [5.979, 5.653, 22.8], [2.159, 2.936, 20.185], [0.675, 2.137, 22.787], [0.476, 5.649, 24.929], [7.1, 3.907, 23.082], [1.726, 5.653, 26.517], [6.982, 5.655, 26.518], [2.14, 5.732, 21.244], [7.078, 0.428, 23.087], [7.328, 2.175, 21.253], [9.563, 0.406, 25.413], [3.198, 9.158, 25.133], [2.874, 0.406, 26.948], [3.198, 5.657, 25.131], [0.473, 2.153, 24.931], [8.129, 0.404, 26.94], [4.314, 0.406, 25.424], [9.786, 2.151, 21.35], [8.556, 7.406, 21.651], [0.715, 9.147, 22.763], [5.981, 9.153, 22.812], [4.314, 3.908, 25.422], [9.284, 6.427, 15.726], [3.354, 4.031, 21.488], [9.8, 0.398, 23.264], [0.475, 9.151, 24.931], [8.446, 2.154, 25.125], [1.727, 2.155, 26.517], [2.872, 7.406, 26.946], [0.742, 5.644, 22.761], [5.489, 3.208, 18.76], [0.368, 8.625, 14.506], [1.413, 3.53, 15.838], [4.621, 9.138, 21.317], [9.218, 3.602, 19.234], [7.749, 7.98, 12.312], [2.494, 4.924, 17.33], [5.701, 8.48, 14.956], [5.98, 8.536, 18.4], [8.082, 2.448, 10.326], [3.34, 7.326, 19.228], [2.383, 8.397, 17.412], [7.769, 0.761, 13.58], [9.321, 0.025, 18.375], [6.884, 5.011, 16.68], [9.912, 9.281, 14.552], [2.841, 2.75, 13.679], [10.466, 6.635, 17.71], [8.851, 1.058, 13.286], [7.372, 9.17, 21.29], [2.846, 7.846, 18.31], [3.602, 0.553, 19.129], [9.695, 3.188, 18.311], [1.842, 0.416, 23.01], [6.268, 2.48, 18.311], [1.306, 7.946, 14.492], [3.77, 0.771, 18.045], [2.652, 5.124, 15.047], [6.38, 4.717, 15.683], [9.994, 10.146, 17.526], [4.95, 9.343, 14.749], [8.427, 4.114, 13.036], [9.881, 6.529, 16.717], [2.224, 4.575, 16.226], [8.608, 0.412, 19.214], [6.987, 8.117, 18.77]]}, "structure_after_r2SCAN": {"cell_angstrom": [10.5, 10.5, 32.0], "elements": "O O Si O O O O O O O Si O O O Si Si O O Si Si O O Si Si O O Si O Si Si O Si Si Si Si Si O Si Si O Si O Si O O O O O Si O O O O O O Si O O O O O O O Si O O Si O O O O O O Hf Hf Hf O O O Hf O O O O O Hf O O O Hf Hf Hf O O O Hf O O O O O Hf O O O O O O O Hf O O O O Hf O Hf O O Hf Hf O O O Hf O O O O O Hf O Hf Hf Hf Hf O Hf O O O Hf O Hf C C O O C O O O O O O O O C C O O O C O C C O O O O O O O O C O C C O C", "tags": "101000101101001011110110100000111000111111111010111100001000001000010111221122212111221111121222212112122121221211111212211122222221111211122221111111111111111111111111111111111111", "positions_angstrom": [[8.662, 8.389, 10.008], [10.096, 2.97, 5.976], [1.145, 8.576, 10.477], [10.276, 7.886, 8.099], [8.275, 9.634, 7.456], [0.673, 5.413, 7.218], [10.296, 4.028, 10.973], [6.567, 9.819, 5.311], [1.091, 7.034, 9.797], [-0.002, 8.685, 11.645], [7.968, 6.648, 6.325], [6.477, 5.636, 12.47], [10.433, 0.871, 7.52], [6.603, 4.826, 8.317], [6.42, 7.164, 11.857], [10.237, 1.318, 5.966], [5.539, 3.266, 13.063], [0.595, 4.454, 13.39], [9.866, 4.758, 12.381], [3.716, 5.043, 10.668], [8.426, 7.992, 5.469], [3.741, 2.248, 11.197], [6.901, 4.017, 12.487], [3.906, 7.888, 7.875], [3.5, 6.572, 10.485], [9.047, 0.356, 5.341], [1.273, 0.52, 8.351], [5.052, 3.951, 6.495], [8.095, 9.594, 5.843], [8.754, 8.41, 8.408], [5.25, 4.622, 10.366], [3.908, 8.082, 10.81], [3.196, 2.581, 9.678], [2.573, 0.771, 5.812], [4.541, 2.48, 6.946], [5.128, 10.182, 5.976], [2.551, 8.812, 11.271], [1.85, 3.958, 14.265], [9.141, 7.805, 11.491], [4.084, 2.32, 21.846], [6.581, 5.358, 9.802], [5.062, 8.077, 11.969], [3.977, 3.136, 12.573], [2.767, 4.16, 9.701], [3.471, 4.649, 12.206], [2.347, 10.496, 7.247], [8.115, 5.027, 10.205], [4.578, 6.407, 7.726], [9.097, 3.768, 9.92], [6.994, 2.895, 11.196], [6.428, 6.9, 10.235], [4.274, 9.865, 14.84], [7.896, 7.128, 7.894], [5.435, 1.147, 6.658], [3.135, 2.264, 6.15], [9.962, 4.317, 6.938], [1.528, 2.022, 21.558], [4.354, 2.448, 8.553], [2.32, 7.533, 7.636], [6.473, 6.124, 5.968], [8.878, 5.3, 6.215], [1.109, 0.936, 5.131], [4.233, 8.614, 9.302], [0.96, 6.769, 8.111], [9.624, 3.639, 8.385], [4.681, 8.892, 6.861], [5.628, 5.337, 7.118], [1.891, 1.748, 9.206], [3.78, 10.468, 5.052], [9.638, 6.33, 12.019], [6.905, 5.872, 17.434], [0.984, 9.824, 9.422], [5.338, 5.836, 25.446], [6.593, 2.334, 27.028], [8.133, 4.092, 22.182], [5.524, 2.351, 23.293], [8.062, 5.838, 25.633], [5.339, 2.335, 25.446], [5.301, 0.585, 27.402], [2.901, 7.6, 22.174], [5.3, 7.591, 27.402], [1.458, 7.597, 23.605], [7.808, 7.718, 19.626], [6.973, 5.83, 21.768], [0.046, 4.087, 27.394], [9.178, 7.586, 25.921], [1.737, 9.304, 21.746], [9.445, 9.328, 21.806], [10.492, 1.429, 12.92], [2.959, 0.506, 22.135], [8.118, 0.597, 22.177], [6.595, 9.333, 27.028], [4.191, 0.56, 23.774], [2.814, 2.337, 25.642], [5.342, 9.332, 25.444], [9.176, 4.086, 25.92], [0.047, 0.586, 27.395], [9.438, 7.59, 23.757], [8.063, 9.336, 25.634], [4.179, 4.1, 23.743], [4.206, 5.873, 21.821], [3.926, 7.589, 25.932], [6.72, 7.586, 23.586], [7.743, 7.585, 27.451], [2.488, 4.087, 27.454], [4.189, 7.596, 23.773], [5.3, 4.089, 27.403], [1.45, 4.019, 23.384], [7.741, 4.086, 27.446], [1.338, 9.335, 27.027], [9.44, 4.091, 23.769], [0.046, 7.586, 27.395], [4.392, 4.201, 19.535], [9.436, 5.844, 21.833], [5.57, 5.833, 23.31], [1.772, 3.151, 20.665], [0.275, 2.322, 23.303], [0.089, 5.83, 25.438], [6.695, 4.079, 23.596], [1.34, 5.834, 27.026], [6.595, 5.836, 27.027], [1.735, 5.93, 21.745], [6.695, 0.602, 23.586], [6.919, 2.345, 21.743], [9.176, 0.587, 25.922], [2.811, 9.339, 25.642], [2.487, 0.587, 27.457], [2.812, 5.838, 25.64], [0.086, 2.334, 25.44], [7.742, 0.585, 27.449], [3.927, 0.587, 25.933], [9.387, 2.342, 21.851], [8.163, 7.578, 22.173], [0.328, 9.334, 23.28], [5.584, 9.333, 23.309], [3.928, 4.089, 25.93], [10.067, 6.299, 16.705], [2.941, 4.21, 22.029], [9.418, 0.575, 23.756], [0.088, 9.332, 25.44], [8.059, 2.336, 25.633], [1.34, 2.336, 27.026], [2.486, 7.587, 27.455], [0.34, 5.831, 23.271], [5.173, 3.473, 19.085], [0.819, 8.583, 14.573], [1.423, 3.692, 15.856], [4.221, 9.329, 21.815], [8.695, 3.925, 19.749], [7.737, 7.998, 12.31], [2.378, 5.26, 17.245], [5.477, 7.898, 15.056], [5.874, 8.728, 18.841], [8.213, 2.483, 10.478], [3.058, 7.513, 19.631], [2.535, 8.425, 17.555], [8.314, 0.67, 13.19], [9.543, 0.011, 19.302], [6.668, 5.335, 16.424], [10.417, 9.261, 14.828], [2.846, 2.793, 13.7], [10.679, 6.794, 18.881], [9.403, 1.046, 13.056], [6.976, 9.346, 21.761], [2.791, 7.967, 18.59], [3.072, 0.787, 19.645], [9.107, 3.832, 18.692], [1.454, 0.606, 23.52], [5.95, 2.774, 18.577], [1.714, 7.904, 14.314], [3.087, 1.025, 18.547], [2.705, 5.212, 14.968], [6.429, 4.79, 15.418], [10.467, 10.046, 18.797], [4.868, 8.88, 14.956], [8.468, 4.095, 12.991], [10.381, 6.538, 17.795], [2.196, 4.789, 16.175], [8.586, 0.512, 19.738], [6.823, 8.237, 19.273]]}, "run_times": ["melt and quench of 2 cells with the learned potential PET-MAD, 64 runs (180 atoms): 2,877 to 6,051 s each on 4 vCPUs (AMD EPYC, Intel Xeon).", "r²SCAN relaxation, 117 runs (180 atoms): 285 to 1,718 s each on 16 vCPUs (AMD EPYC, Intel Xeon).", "HSE06 single point, 3 runs (180 atoms): 545 to 676 s each on 16 vCPUs (AMD EPYC).", "r²SCAN relaxation, 4 runs (180 atoms): 902 to 1,943 s each on 16 vCPUs (AMD EPYC, Intel Xeon)."]}